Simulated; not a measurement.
{"formula": "BaLaAgTeS2", "space_group": "Cmcm", "property": "Seebeck coefficient against doping and temperature", "of": {"carriers": "electrons"}, "method": {"name": "Boltzmann equation at a constant relaxation time, on HSE06's bands with spin–orbit coupling, as our own script fitted them to its levels and r²SCAN's", "program": "The DFT code and BoltzTraP2 26.3.1", "known_error": "In our only tests with gaps over 1 eV in r²SCAN, on three oxides and TiCoSb, whose gaps reach 2.2 eV, it fell short of all 14 measured coefficients, typically by a third. Our checks add no k-points between the lines that a note describes, so a value can occasionally be off by several times what they show, above all where many bands cross near an edge, as in a supercell."}, "notes": ["Each mass is that of one parabolic band with as many electrons and the same conductivity or Seebeck coefficient.", "The values without an axis are for grains of all orientations side by side.", "While one sign of carrier conducts, the coefficient depends on how the relaxation time changes with energy, and not on its length. The second set of values has scattering in proportion to the density of states, which in doped crystals missed measurements by more, nearly always falling short, and sometimes had the wrong sign.", "The highest power factor is sought among the dopings of 10¹⁷ to 10²¹ per cm³ that give the coefficient the carriers' own sign, and leave the Fermi level within 0.5 eV of the gap.", "Doping only moves the Fermi level in the static crystal's bands, which is crude at 10²¹ per cm³. Phonon drag and polarons are left out, and whether the crystal can be so doped or so heated isn't calculated.", "The remaining notes are on the crystal's structure and ground state.", "r²SCAN+rVV10 puts Cu's and Ag's filled d levels too high, so such a compound's gap is typically 0.6 to 1.1 eV too narrow, and can close."], "values": {"net_doping_per_cm3": [1e+18, 1e+19, 1e+20, 1e+21], "seebeck_coefficient_microvolt_per_K": {"300 K": [-497, -300, -117, -25], "600 K": [-576, -378, -187, -50], "900 K": [-624, -426, -232, -74]}, "seebeck_coefficient_with_scattering_by_density_of_states_microvolt_per_K": {"300 K": [-469, -272, -90, -17], "600 K": [-538, -340, -148, -31], "900 K": [-581, -383, -190, -44]}, "seebeck_coefficient_by_axis_microvolt_per_K": {"a": {"300 K": [-495, -298, -117, -27], "600 K": [-577, -380, -190, -53], "900 K": [-628, -430, -237, -78]}, "b": {"300 K": [-513, -314, -122, -11], "600 K": [-574, -375, -177, -26], "900 K": [-607, -409, -211, -47]}, "c": {"300 K": [-494, -297, -115, null], "600 K": [-574, -376, -186, null], "900 K": [-623, -425, -231, null]}}, "conductivity_over_relaxation_time_1e18_per_ohm_m_s": {"300 K": [0.036, 0.36, 3.7, 29], "600 K": [0.036, 0.36, 3.5, 28], "900 K": [0.034, 0.34, 3.3, 27]}, "conductivity_over_relaxation_time_by_axis_1e18_per_ohm_m_s": {"a": {"300 K": [0.068, 0.68, 6.8, 58], "600 K": [0.067, 0.67, 6.6, 57], "900 K": [0.064, 0.64, 6.4, 56]}, "b": {"300 K": [0.013, 0.13, 1.5, 7.1], "600 K": [0.013, 0.13, 1.3, 7.0], "900 K": [0.012, 0.12, 1.2, 6.8]}, "c": {"300 K": [0.027, 0.27, 2.7, null], "600 K": [0.027, 0.27, 2.6, null], "900 K": [0.025, 0.25, 2.5, null]}}, "undoped_seebeck_coefficient_microvolt_per_K": {"900 K": 24}, "undoped_seebeck_coefficient_with_scattering_by_density_of_states_microvolt_per_K": {"900 K": -174}, "undoped_seebeck_coefficient_by_axis_microvolt_per_K": {"a": {"900 K": 166}, "b": {"900 K": -1139}, "c": {"900 K": null}}, "undoped_conductivity_over_relaxation_time_1e18_per_ohm_m_s": {"900 K": 9.5e-05}, "undoped_conductivity_over_relaxation_time_by_axis_1e18_per_ohm_m_s": {"a": {"900 K": 0.0002}, "b": {"900 K": 1.7e-05}, "c": {"900 K": 6.3e-05}}, "undoped_carriers_of_each_sign_per_cm3": {"900 K": 1400000000000000.0}, "fermi_level_above_the_conduction_band_bottom_eV": {"300 K": [-0.09, -0.03, 0.06, 0.35], "600 K": [-0.23, -0.1, 0.04, 0.34], "900 K": [-0.38, -0.2, -0.01, 0.33]}, "conductivity_mass_in_electron_masses": {"300 K": [0.78, 0.78, 0.77, 0.98], "600 K": [0.79, 0.79, 0.8, 1.0], "900 K": [0.83, 0.83, 0.85, 1.0]}, "seebeck_mass_in_electron_masses": {"300 K": [1.0, 1.0, 0.94, 0.82], "600 K": [0.95, 0.95, 0.92, 0.84], "900 K": [0.92, 0.92, 0.91, 0.85]}, "highest_power_factor_over_relaxation_time_1e10_W_per_m_K2_s": {"300 K": 5.2, "600 K": 13, "900 K": 21}, "doping_at_that_power_factor_per_cm3": {"300 K": 7e+19, "600 K": 2e+20, "900 K": 3e+20}, "seebeck_coefficient_at_that_power_factor_microvolt_per_K": {"300 K": -144, "600 K": -147, "900 K": -155}, "gap_of_these_bands_eV": 1.82}, "structure": {"cell": {"a": 4.296, "b": 14.664, "c": 11.53}, "sites": [["Ag", "4c", 0, 0.4837, 0.25], ["Ba", "4c", 0, 0.784, 0.25], ["La", "4a", 0, 0, 0], ["Te", "4c", 0, 0.1028, 0.25], ["S", "8f", 0, 0.3785, 0.0751]], "relaxed_in": "r²SCAN+rVV10", "starting_structure": "a calculated one from the Open Quantum Materials Database"}, "ground_state": {"method": "r²SCAN+rVV10", "program": "dft", "energy_above_hull_meV_per_atom": 91, "magnetic_order": "none"}, "notes_on_the_results": {"notes": ["The bands are r²SCAN's, corrected by a fit to HSE06's own levels at 36 k-points. Near the edges the fit misses a point that is left out of it by about 4 meV, on average.", "The bands have a gap of 1.82 eV, against a gap of 1.48 eV in r²SCAN with spin–orbit coupling. HSE06 places f bands only roughly, so these results would be unreliable if the narrow f bands of La lay near a band edge, which this calculation doesn't tell.", "Within 0.3 eV of their bottom, the conduction bands have minima at the zone-boundary point k = (0, 1, 0) (one valley). Here k is in the reciprocal axes of the conventional cell. Valleys with a barrier of under 15 meV between them count as one. Where two bands cross, the interpolation can make the crossing look like a valley.", "The sums count the calculated bands' states within 1.2 eV of the band edges, with BoltzTraP2's limit on the Fermi function's argument (fd._FD_XMAX) set to 60. For the second set, our script finds the mean squared velocity at each energy in bins of 0.005 meV, on up to eight randomly shifted k-meshes.", "BoltzTraP2 interpolated the bands from 239 k-points that symmetry leaves distinct, and misses further points near the edges by about 1 meV. The crystal's lattice planes lie up to 11.5 Å apart, so each k-point near a band edge was put on a line of 12 across the zone, at right angles to those planes. As a check, the sums were repeated with lines of half as many, and with a Fourier series that is smoother from one line to the next, each time with other random shifts. That changes the given tables of Seebeck coefficients and conductivities by 4% or less, with a coefficient's size taken as at least 86 μV/K and at most 500. Any that it changes by over 5%, or doesn't give, is null, as is an axis's coefficient wherever its conductivity is. So is any mass or power factor that rests on one, or itself changes by over 10%, or whose best doping isn't settled.", "The undoped values hang on the gap, and the coefficient above all on the assumption that electrons and holes have the same relaxation time. At 900 K the two sets disagree even in its sign, so the bands alone don't settle it. At 900 K they hold only for a perfect crystal, since a real one's defects can outnumber so few carriers. At 300 and 600 K so few carriers cross the gap that they aren't given."]}, "run_times": {"this_property": ["r²SCAN single point, 2 runs (12 atoms): 10 s (24 k-points) and 16 s (120 k-points) on 4 vCPUs (AMD EPYC).", "r²SCAN single point with band energies (12 atoms, 24 k-points, bands at 56 k-points): 12 s on 16 vCPUs (Intel Xeon).", "r²SCAN single point with band energies (12 atoms, 24 k-points, bands at 8 k-points): 12 s on 4 vCPUs (AMD EPYC).", "r²SCAN+SOC single point with band energies, 5 runs (12 atoms, 24 k-points): from 13 s (bands at 6 k-points) to 37 s (bands at 28 k-points) on 16 vCPUs, summing to 2.2 min.", "Gaussian-process model of a hybrid's correction to the bands, 3 runs: 2 s each on 4 vCPUs (Intel Xeon), summing to 6 s.", "HSE06+SOC single point with band energies, 2 runs (12 atoms, 12 k-points, light settings): 84 s (bands at 12 k-points) and 4.1 min (bands at 18 k-points) on 16 vCPUs.", "r²SCAN+SOC single point with band energies, 2 runs (12 atoms, 24 k-points, bands at 58 k-points): 42 s each on 16 vCPUs (Intel Xeon).", "BoltzTraP2, band interpolation and Boltzmann transport, 3 runs (12 atoms, 8 bands): from 6 s to 8 s (both of those: 239 irreducible k-points) on 4 vCPUs (AMD EPYC), summing to 21 s.", "BoltzTraP2, band interpolation and search for valleys (12 atoms, 8 bands, 129 irreducible k-points): 3 s on 4 vCPUs (AMD EPYC).", "Together these used 2.6 vCPU-hours."]}}